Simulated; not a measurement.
{"formula": "HfRh4Zn3", "space_group": "R-3m", "property": "plasma frequency and Fermi velocity", "method": {"name": "r²SCAN", "program": "The DFT code and BoltzTraP2 26.3.1", "known_error": "In our tests on 28 metals, its plasma frequencies missed the measured ones by 13% in the median and were mostly too high, most of all in the magnets Fe and FeSn, at 1.7 and 2.6 times the measured."}, "notes": ["BoltzTraP2 interpolated the bands from 213 irreducible k-points. The sums over the Fermi surface are at 300 K, without spin–orbit coupling. The plasma frequency is Drude's, unscreened. All electrons are taken to have one mean free path λ, which isn't calculated. Correlations that make electrons heavier are left out."], "structure": {"cell": {"a": 4.325, "c": 21.048}, "sites": [["Hf", "3a", 0, 0, 0], ["Rh", "6c", 0, 0, 0.1268], ["Rh", "6c", 0, 0, 0.3778], ["Zn", "3b", 0, 0, 0.5], ["Zn", "6c", 0, 0, 0.2492]], "relaxed_in": "r²SCAN", "starting_structure": "a calculated one from the Alexandria database"}, "values": {"plasma_frequency_eV": 4.74, "rms_fermi_velocity_1e5_m_per_s": 5.49, "resistivity_times_mean_free_path_1e-16_ohm_m2": 12.4, "lowest_plasma_frequency_eV": 4.31, "highest_plasma_frequency_eV": 4.95, "resistivity_times_mean_free_path_along_best_axis_1e-16_ohm_m2": 11.6, "resistivity_times_mean_free_path_along_worst_axis_1e-16_ohm_m2": 14.5}, "ground_state": {"method": "r²SCAN", "program": "dft", "energy_above_hull_meV_per_atom": 16, "magnetic_order": "none"}, "notes_on_the_results": {"notes": ["The plasma frequency is 4.95 eV in the ab plane and 4.31 along c, with a root mean square of 4.74. On their own k-mesh, these sums have 0.41 states per eV and atom at the Fermi level.", "The resistivity times λ is 11.6 × 10⁻¹⁶ Ω m² in the ab plane and 14.5 along c, with a harmonic mean of 12.4.", "The remaining notes are on the crystal's structure and ground state.", "The crystal lies 16 meV per atom above another structure of this formula, one from OQMD in space group P4/mmm."]}, "run_times": {"this_property": ["r²SCAN single point with band energies (8 atoms, 500 k-points, bands at 98 k-points): 19 s on 4 vCPUs (AMD EPYC).", "r²SCAN single point with band energies, 2 runs (8 atoms, 500 k-points): 8 s (bands at 213 k-points) and 12 s (bands at 320 k-points) on 16 vCPUs (AMD EPYC).", "BoltzTraP2, band interpolation and Boltzmann transport, 2 runs (8 atoms, 4 bands): 6 s (213 irreducible k-points) and 7 s (98 irreducible k-points) on 4 vCPUs (AMD EPYC).", "Together these used 7.5 vCPU-minutes."]}}